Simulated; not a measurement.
{"formula": "Nb2Cr4Al3C3", "space_group": "C2/c", "property": "relaxed structure and formation energy", "method": {"name": "r²SCAN", "program": "dft", "known_error": "On magnetic metals in our tests, it missed measured formation enthalpies by 0.08 eV per atom and volumes by 2% on average. Its competing phases and elements may have used any of our builds. Put on one zero, their energies agreed within 0.13 meV per atom in nine of ten, but about one magnetic run in fifty ended in another state."}, "notes": ["A learned potential took the relaxation's first steps, and DFT finished it. No distortion of lower symmetry was looked for, except any that an order of spins or orbitals brings, so the crystal may be unstable against one.", "The hull is built from a list of measured and predicted phases of these elements, in the same method. Most of those were relaxed by a learned potential and then loosely by DFT, which in a few left the potential's cell as it was.", "In our tests the cohesive energies of 22 transition metals missed by 0.4 eV per atom on average, and a compound carries its elements' errors in proportion.", "The states at the Fermi level are averaged over about 0.1 eV.", "A label such as Cr1 counts that element's sites, in the structure's order.", "The formation energy is relative to bcc Nb, antiferromagnetic bcc Cr, fcc Al and graphite.", "Our list of phases has no other structure of this formula, so none was compared.", "r²SCAN puts the magnetic metals Cr, Fe and Co too low in energy beside many of their compounds, so one that has been made can seem unstable, most of all where that element is among its competing phases. In our tests, the formation energies of CoSb, Co₂P, Zr₂Co, HfCo₂, FeGe, FeSi and Cr₃Si lay about 0.1 to 0.2 eV per atom above measured ones, but those of Pt's alloys with Cr or Fe (CrPt₃, FePt, FePt₃ and Fe₃Pt) lay about as far below.", "r²SCAN can give a metal moments that are too large, or that the real one lacks, and can choose the wrong order."], "structure": {"cell": {"a": 8.861, "b": 5.122, "c": 13.051, "beta": 103.24}, "sites": [["Nb", "8f", 0.0448, 0.0825, 0.8882], ["Cr", "8f", 0.1085, 0.4125, 0.0774], ["Cr", "8f", 0.2264, 0.4177, 0.4225], ["Al", "4e", 0, 0.4372, 0.25], ["Al", "8f", 0.2391, 0.1548, 0.2499], ["C", "4c", 0.25, 0.25, 0], ["C", "8f", 0.0832, 0.2493, 0.5]], "relaxed_in": "r²SCAN", "before_relaxation": {"source": "a calculated one from the Open Quantum Materials Database", "space_group": "C2/c", "cell": {"a": 8.884, "b": 5.138, "c": 12.962, "beta": 103.47}, "sites": [["Nb", "8f", 0.0447, 0.0831, 0.8875], ["Cr", "8f", 0.1081, 0.412, 0.0762], ["Cr", "8f", 0.2271, 0.4173, 0.4237], ["Al", "4e", 0, 0.4321, 0.25], ["Al", "8f", 0.2409, 0.1552, 0.2498], ["C", "4c", 0.25, 0.25, 0], ["C", "8f", 0.0836, 0.2506, 0.4999]]}}, "values": {"formation_energy_eV_per_atom": -0.315, "energy_above_hull_meV_per_atom": 17, "cohesive_energy_eV_per_atom": 5.35, "band_gap_eV": 0.0, "states_at_fermi_level_per_eV_per_atom": 0.3, "unenhanced_sommerfeld_coefficient_mJ_per_K2_per_mol_of_atoms": 0.7, "density_g_per_cm3": 5.88, "volume_Å3_per_atom": 12.01, "magnetic_order": "antiferromagnetic", "kind_of_order_is_decided_in_this_method": true, "net_moment_μB_per_formula_unit": 0.0, "dimensions_of_bonding": 3, "is_polar": false, "nearest_neighbours_Å": {"Cr–C": 1.95, "Nb–C": 2.21, "Al–Al": 2.57}, "neighbours": {"Nb": "3 C (2 at 2.21 and 1 at 2.23 Å), 8 Cr (2 at 2.94, 2 at 2.96 and 4 at 3.00 Å), 6 Al at 3.00 to 3.21 Å and 2 Nb at 3.30 and 3.51 Å", "Cr1 and Cr2": "3 C at 1.95 to 1.99 Å, 5 Cr at 2.61 to 2.97 Å, 3 Al at 2.64 to 2.65 Å and 4 Nb at 2.94 to 3.00 Å", "Al1 and Al2": "4 Al at 2.57 Å, 4 Cr at 2.64 to 2.65 Å and 4 Nb at 3.00 to 3.21 Å", "C1 and C2": "4 Cr at 1.95 to 1.99 Å and 2 Nb at 2.21 to 2.23 Å [CCr₄Nb₂ octahedron, angles 83 to 98°]"}, "lowest_mixture_of_other_formulas": [{"formula": "CrAl", "space_group": "Pm-3m", "share_of_atoms": 0.444, "formation_energy_eV_per_atom": -0.232, "structure_is_by_analogy": true}, {"formula": "Nb6C5", "space_group": "C2/m", "share_of_atoms": 0.306, "formation_energy_eV_per_atom": -0.699, "structure_is_from": "the Materials Project"}, {"formula": "Cr4Al", "space_group": "I4/m", "share_of_atoms": 0.139, "formation_energy_eV_per_atom": -0.113, "structure_is_from": "Alexandria"}, {"formula": "C", "share_of_atoms": 0.111}], "energy_above_that_mixture_meV_per_atom": 17}, "notes_on_the_results": {"notes": ["Through its 3 C, Nb shares edges with 1 Nb and 2 Cr, and corners with 1 Nb (Nb–C–Nb 180°) and 8 Cr. Through its 3 C, each Cr shares edges with 1 Nb and 2 Cr, and corners with 4 Nb and 5 Cr (Cr–C–Cr 96 to 180°). That count leaves out Al."]}, "run_times": {"relaxation_and_ground_state": ["The learned potential PET-OMat, first guess at the structure, which DFT may not use (24 atoms): 9 s on 4 vCPUs (Intel Xeon).", "r²SCAN single point, 2 runs (24 atoms, 36 k-points, spin-polarised): 30 to 32 s each on 4 vCPUs (AMD EPYC).", "r²SCAN single point, 61 runs: from 9 s (24 atoms, 160 k-points, light settings) to 3.4 min (24 atoms, 160 k-points, spin-polarised, light settings) on 16 vCPUs (AMD EPYC), summing to 66 min.", "r²SCAN relaxation, 6 runs (24 atoms, spin-polarised): from 38 s (144 k-points, 5 steps) to 61 s (120 k-points, 9 steps) on 16 vCPUs (AMD EPYC), summing to 5.3 min.", "r²SCAN single point, 2 runs (48 atoms, 80 k-points, spin-polarised, light settings): 64 s to 3.2 min each on 16 vCPUs (AMD EPYC).", "r²SCAN single point with band energies (24 atoms, 300 k-points, bands at 233 k-points, spin-polarised): 2.5 min on 16 vCPUs (AMD EPYC).", "Together these used 21 vCPU-hours."]}}